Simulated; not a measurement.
{"material": "amorphous SiO₂/largely crystalline HfO₂ with an oxide layer of 75% Ge and 25% Pr", "family": "dipole layers between amorphous silica and largely crystalline hafnia", "design": {"dopant": "Ge", "codopant": "Pr", "share": 25}, "added_cations_1e14_per_cm2": {"Ge": 5.44, "Pr": 1.81}, "method": "Learned potentials made this structure. NEP89 quenched the two films, and PET-MAD relaxed them, and then, with every mass set to 25 u, melted the middle of the stack at 5000 K, held it at 3200 K for 4.5 ps, cooled it to 1400 K in 9 ps and then to 100 K, and relaxed it. r²SCAN in our DFT code at 500 eV (PAW, Γ point, dipole correction) then relaxed it for up to 12 steps, towards 0.12 eV/Å. Atoms tagged 0 stayed where the potentials put them, and those tagged 2 moved as one body. The undoped stacks' and crystalline oxides' values were calculated beforehand in our DFT code, with the same PAW files. A threshold shift is the vacuum step of a blank, which is the same stack with a layer of HfO₂, less this stack's. The learned potential is poor for open 4f shells, so it melted La in place of Pr, and only the DFT relaxation tells the two apart. There Pr is trivalent, with its 4f electrons held in the core, so their levels are left out of the gap.", "check_against_measurements": "This method missed its check: for six elements, differences between mean shifts were 0.32 V off, where 0.25 was allowed and predicting no change gives 0.44. That supports a large change's direction, and not its size. The other quantities are unchecked. No measured shift was compared for Ge. No measured shift was compared for Pr.", "limits": "There is no silicon channel, gate metal or fixed charge, and the layer was put at the interface by hand. The potentials have no explicit long-range electrostatics. PET-MAD's energies favour large dipoles more than r²SCAN's do, so it probably exaggerates differences between layers. The slab's free faces can set its gap. The melt's height is fixed by an assumed volume for each oxide, which the added thickness mostly repeats.", "note": "This is one small glass. Its step scatters from glass to glass by 0.6 to 1.2 V, depending on the layer, so only the mean of many is a prediction. A state's shares are as our DFT code divides it among the atoms, and another division would give other shares.", "caution": "Some of these results are doubtful; see the notes after them.", "zero_of_the_shifts": "The blank only adds HfO₂ to HfO₂, which should shift nothing, yet its vacuum step lies 0.26 ± 0.05 V from that of the stack with no layer, for an unknown cause. So the zero of these shifts is unsure by about that much, and those from the blank were mostly more negative than the measured ones. This layer's mean shift is negative from the blank and positive from the stack with no layer, so the calculation doesn't show which way it moves a threshold.", "threshold_shift_of_all_cells_V": {"mean": -0.194, "standard_error": 0.071, "cells": 126, "mean_from_the_stack_with_no_layer": 0.079}, "r2SCAN": {"vacuum_step_hafnia_less_silica_eV": -0.622, "slab_gap_eV": 3.675, "highest_filled_state_shares": {"O": 0.95, "Si": 0.0, "Hf": 0.05, "Ge": 0.01, "Pr": 0.0}, "lowest_empty_state_shares": {"O": 0.62, "Si": 0.04, "Hf": 0.04, "Ge": 0.25, "Pr": 0.04}, "threshold_shift_V": -0.354, "largest_force_left_eV_per_angstrom": 0.097, "dopants": {"Ge": {"effective_coordination_number": 3.96, "oxygen_bond_angstrom": 1.759, "share_of_its_oxygens_on_Si": 0.16, "share_of_its_oxygens_on_Hf": 0.58}, "Pr": {"effective_coordination_number": 4.6, "oxygen_bond_angstrom": 2.353, "share_of_its_oxygens_on_Si": 0.11, "share_of_its_oxygens_on_Hf": 0.78}}, "Si_O_Si_bridges": 46, "oxygens_on_one_Si": 4, "O_O_bonds": 0}, "structure_from_the_learned_potentials": {"cell_angstrom": [10.5, 10.5, 29.0], "elements": "O O O O O O Si O Si Si Si O O O O O Si Si Si O O O O O O Si Si Si O O O Si O O O O Si O O O O Si O O O O Si Si O O Si Si O O Si O O O O O Si Si Si Si O O O Si O O O Si O O Hf O O Hf O Hf O O O Hf O Hf O O O O Hf O Hf Hf Hf Hf O O O O O O Hf O O O Hf O Hf O O O O Hf O O Hf Hf O O O Hf O O Hf O Hf O O O Hf Hf O O O Hf Hf O O O O Hf O O O Ge Ge O O O O O O O Ge Pr O O O Ge O Ge O O Ge O Pr", "tags": "10111001101101000101001001100010000101111001000010001111001111100101010121112212222122111221211121121122211112112222121221122112211122122111222111111111111111111111111", "positions_angstrom": [[7.884, 2.352, 10.06], [5.072, 6.774, 6.364], [5.948, 5.831, 9.6], [8.147, 4.877, 11.927], [1.586, 8.396, 11.667], [7.881, 7.636, 6.027], [1.552, 8.604, 6.37], [5.994, 8.51, 10.512], [4.391, 5.419, 9.607], [4.148, 9.952, 6.202], [8.727, 10.388, 12.933], [3.839, 6.497, 10.733], [2.979, 3.093, 6.271], [3.806, 2.269, 12.272], [3.766, 5.393, 8.094], [9.77, 1.144, 8.459], [4.413, 2.364, 6.503], [6.879, 9.835, 10.791], [8.202, 1.289, 8.863], [4.288, 3.95, 10.308], [1.189, 4.68, 7.853], [5.832, 3.13, 6.195], [1.934, 0.511, 11.955], [2.469, 7.542, 7.234], [9.342, 5.638, 5.306], [1.137, 6.865, 11.357], [3.519, 0.738, 11.802], [9.357, 4.074, 5.753], [6.7, 7.83, 8.219], [0.802, 9.751, 7.233], [1.242, 6.51, 9.763], [0.252, 5.694, 8.714], [4.373, 0.968, 5.655], [9.897, 6.681, 7.714], [2.63, 5.498, 5.771], [8.138, 7.007, 10.292], [3.447, 0.871, 8.656], [8.267, 1.441, 12.617], [0.625, 9.923, 9.85], [6.241, 3.152, 12.098], [10.138, 6.563, 11.804], [7.42, 2.819, 6.475], [1.883, 1.278, 8.473], [4.509, 4.903, 12.743], [0.444, 3.66, 5.665], [4.423, 2.023, 8.091], [1.805, 4.212, 6.396], [0.62, 0.262, 8.472], [7.721, 9.423, 12.113], [3.784, 10.035, 7.795], [9.432, 7.019, 6.174], [6.34, 7.835, 6.641], [4.196, 7.395, 13.401], [9.708, 4.965, 9.718], [6.686, 7.264, 9.69], [2.07, 6.04, 12.453], [8.34, 2.939, 5.067], [7.462, 1.465, 7.408], [2.84, 9.134, 15.264], [3.781, 0.547, 10.209], [4.684, 3.538, 11.832], [8.988, 5.776, 10.949], [3.672, 6.266, 12.344], [3.541, 6.37, 6.819], [8.438, 3.956, 7.151], [7.761, 10.318, 9.494], [2.795, 9.296, 5.497], [7.2, 1.989, 11.506], [5.598, 9.187, 6.077], [10.168, 10.095, 12.325], [0.24, 7.899, 5.63], [0.946, 9.863, 11.421], [7.744, 3.081, 21.915], [6.341, 4.553, 16.004], [2.502, 6.375, 19.808], [8.414, 3.702, 18.189], [7.743, 10.082, 21.916], [3.905, 1.327, 22.412], [3.321, 6.116, 17.989], [1.24, 6.576, 23.508], [7.787, 1.329, 23.872], [10.272, 6.578, 22.114], [10.271, 3.078, 22.116], [7.446, 3.089, 19.815], [2.534, 4.827, 23.884], [1.24, 3.076, 23.508], [9.364, 1.968, 16.709], [0.839, 9.541, 18.92], [8.904, 1.57, 20.111], [7.787, 4.829, 23.871], [6.494, 3.076, 23.502], [6.424, 8.329, 20.001], [9.157, 4.827, 22.4], [2.238, 3.061, 19.768], [7.385, 2.934, 16.582], [7.454, 9.99, 19.766], [0.094, 1.327, 23.928], [3.613, 4.719, 20.282], [3.28, 8.278, 20.234], [5.348, 1.326, 23.933], [0.584, 3.074, 18.418], [5.917, 3.208, 18.271], [1.24, 10.076, 23.508], [0.093, 4.828, 23.93], [2.494, 6.58, 21.926], [6.154, 5.436, 19.266], [10.104, 4.931, 18.723], [0.062, 4.962, 16.646], [5.139, 5.216, 17.551], [10.27, 10.076, 22.117], [9.002, 8.366, 20.241], [6.398, 1.242, 19.732], [5.018, 10.077, 22.12], [6.494, 6.576, 23.501], [2.534, 1.33, 23.885], [5.347, 8.326, 23.933], [9.859, 8.315, 18.266], [9.157, 1.327, 22.4], [3.757, 1.331, 20.169], [2.492, 3.081, 21.925], [7.745, 6.58, 21.915], [7.488, 6.698, 19.896], [10.47, 8.189, 16.224], [2.535, 8.329, 23.882], [3.906, 8.326, 22.411], [1.109, 4.832, 20.093], [2.538, 10.135, 19.799], [5.347, 4.826, 23.933], [7.786, 8.328, 23.87], [5.533, 7.082, 16.891], [5.072, 1.29, 18.167], [10.364, 1.075, 18.46], [0.093, 8.325, 23.93], [5.018, 3.076, 22.12], [3.429, 1.415, 15.562], [6.494, 10.075, 23.502], [9.158, 8.326, 22.4], [0.998, 0.559, 16.765], [7.916, 8.449, 16.64], [0.868, 6.802, 18.497], [5.018, 6.576, 22.119], [3.905, 4.826, 22.412], [2.492, 10.083, 21.926], [8.712, 3.7, 15.02], [3.511, 4.553, 15.962], [6.17, 8.684, 16.723], [2.823, 2.977, 16.178], [4.235, 10.156, 12.8], [3.26, 2.701, 17.916], [8.636, 7.107, 14.252], [3.446, 10.349, 17.88], [1.283, 3.033, 15.285], [8.793, 6.552, 18.359], [8.873, 10.145, 18.315], [4.225, 9.031, 14.118], [7.349, 5.346, 13.966], [6.165, 0.744, 11.218], [8.79, 10.02, 14.5], [5.649, 9.215, 15.093], [2.567, 0.07, 16.346], [6.154, 1.449, 16.478], [10.197, 3.34, 15.951], [1.242, 1.274, 19.988], [6.035, 9.862, 18.014], [9.005, 8.435, 15.251], [8.756, 4.813, 20.349], [1.841, 6.46, 16.266]]}, "structure_after_r2SCAN": {"cell_angstrom": [10.5, 10.5, 29.0], "elements": "O O O O O O Si O Si Si Si O O O O O Si Si Si O O O O O O Si Si Si O O O Si O O O O Si O O O O Si O O O O Si Si O O Si Si O O Si O O O O O Si Si Si Si O O O Si O O O Si O O Hf O O Hf O Hf O O O Hf O Hf O O O O Hf O Hf Hf Hf Hf O O O O O O Hf O O O Hf O Hf O O O O Hf O O Hf Hf O O O Hf O O Hf O Hf O O O Hf Hf O O O Hf Hf O O O O Hf O O O Ge Ge O O O O O O O Ge Pr O O O Ge O Ge O O Ge O Pr", "tags": "10111001101101000101001001100010000101111001000010001111001111100101010121112212222122111221211121121122211112112222121221122112211122122111222111111111111111111111111", "positions_angstrom": [[7.85, 2.378, 10.016], [5.072, 6.774, 6.364], [5.906, 5.84, 9.626], [8.033, 4.762, 11.794], [1.424, 8.367, 11.72], [7.881, 7.636, 6.027], [1.552, 8.604, 6.37], [5.916, 8.529, 10.448], [4.36, 5.402, 9.603], [4.148, 9.952, 6.202], [8.593, 10.419, 12.875], [3.746, 6.46, 10.694], [2.979, 3.093, 6.271], [3.677, 2.247, 12.24], [3.766, 5.393, 8.094], [9.77, 1.144, 8.459], [4.413, 2.364, 6.503], [6.787, 9.868, 10.726], [8.202, 1.289, 8.863], [4.224, 3.917, 10.259], [1.189, 4.68, 7.853], [5.832, 3.13, 6.195], [1.831, 0.483, 11.942], [2.469, 7.542, 7.234], [9.342, 5.638, 5.306], [1.022, 6.836, 11.371], [3.406, 0.714, 11.776], [9.357, 4.074, 5.753], [6.7, 7.83, 8.219], [0.802, 9.751, 7.233], [1.188, 6.53, 9.774], [0.252, 5.694, 8.714], [4.373, 0.968, 5.655], [9.897, 6.681, 7.714], [2.63, 5.498, 5.771], [8.097, 6.994, 10.294], [3.447, 0.871, 8.656], [8.167, 1.474, 12.566], [0.611, 9.886, 9.823], [6.124, 3.141, 12.061], [10.047, 6.458, 11.817], [7.42, 2.819, 6.475], [1.883, 1.278, 8.473], [4.399, 4.856, 12.691], [0.444, 3.66, 5.665], [4.423, 2.023, 8.091], [1.805, 4.212, 6.396], [0.62, 0.262, 8.472], [7.592, 9.46, 12.053], [3.784, 10.035, 7.795], [9.432, 7.019, 6.174], [6.34, 7.835, 6.641], [4.111, 7.346, 13.294], [9.684, 4.952, 9.677], [6.652, 7.272, 9.693], [1.968, 5.993, 12.432], [8.34, 2.939, 5.067], [7.462, 1.465, 7.408], [2.534, 9.011, 14.991], [3.72, 0.534, 10.198], [4.568, 3.489, 11.787], [8.908, 5.709, 10.913], [3.56, 6.215, 12.291], [3.541, 6.37, 6.819], [8.438, 3.956, 7.151], [7.734, 10.322, 9.462], [2.795, 9.296, 5.497], [7.129, 2.026, 11.447], [5.598, 9.187, 6.077], [10.024, 10.127, 12.243], [0.24, 7.899, 5.63], [0.834, 9.845, 11.413], [7.309, 2.974, 21.578], [5.93, 4.448, 15.711], [2.097, 6.268, 19.473], [7.999, 3.582, 17.865], [7.308, 9.975, 21.579], [3.47, 1.22, 22.076], [2.953, 6.037, 17.667], [0.804, 6.469, 23.171], [7.352, 1.222, 23.536], [9.836, 6.471, 21.777], [9.836, 2.971, 21.779], [7.017, 3.001, 19.491], [2.099, 4.72, 23.547], [0.805, 2.969, 23.171], [8.954, 1.865, 16.37], [0.448, 9.424, 18.58], [8.483, 1.466, 19.788], [7.352, 4.722, 23.534], [6.059, 2.969, 23.166], [6.049, 8.21, 19.639], [8.722, 4.72, 22.063], [1.821, 2.947, 19.432], [6.972, 2.815, 16.261], [7.053, 9.909, 19.45], [-0.342, 1.22, 23.592], [3.205, 4.605, 19.93], [2.863, 8.17, 19.906], [4.912, 1.219, 23.597], [0.179, 2.959, 18.078], [5.495, 3.094, 17.937], [0.805, 9.969, 23.172], [-0.342, 4.721, 23.593], [2.058, 6.473, 21.59], [5.781, 5.247, 18.998], [9.704, 4.806, 18.399], [-0.327, 4.839, 16.311], [4.738, 5.075, 17.278], [9.835, 9.969, 21.78], [8.605, 8.245, 19.909], [5.982, 1.16, 19.429], [4.583, 9.97, 21.784], [6.059, 6.469, 23.165], [2.099, 1.223, 23.548], [4.912, 8.219, 23.596], [9.453, 8.193, 17.965], [8.722, 1.22, 22.064], [3.334, 1.233, 19.827], [2.057, 2.974, 21.588], [7.31, 6.474, 21.578], [7.089, 6.57, 19.559], [10.127, 8.02, 15.914], [2.1, 8.222, 23.545], [3.471, 8.219, 22.074], [0.708, 4.717, 19.76], [2.123, 10.024, 19.468], [4.912, 4.72, 23.596], [7.351, 8.221, 23.533], [5.232, 6.954, 16.699], [4.66, 1.192, 17.863], [9.953, 0.963, 18.126], [-0.342, 8.218, 23.593], [4.583, 2.97, 21.784], [3.008, 1.3, 15.211], [6.059, 9.968, 23.166], [8.723, 8.22, 22.063], [0.58, 0.425, 16.43], [7.608, 8.317, 16.432], [0.471, 6.686, 18.18], [4.583, 6.469, 21.782], [3.47, 4.719, 22.075], [2.057, 9.976, 21.589], [8.305, 3.62, 14.711], [3.071, 4.456, 15.613], [5.861, 8.552, 16.555], [2.399, 2.871, 15.817], [4.157, 10.097, 12.674], [2.837, 2.603, 17.556], [8.158, 7.152, 13.916], [3.049, 10.242, 17.55], [0.859, 2.889, 14.915], [8.406, 6.414, 18.035], [8.481, 10.045, 18.014], [4.012, 8.978, 13.987], [6.996, 5.277, 13.757], [6.09, 0.795, 11.108], [8.599, 10.012, 14.421], [5.42, 9.152, 14.95], [2.16, -0.032, 16.029], [5.723, 1.351, 16.156], [9.795, 3.229, 15.614], [0.827, 1.158, 19.646], [5.664, 9.796, 17.754], [8.652, 8.354, 15.004], [8.363, 4.698, 20.018], [1.436, 6.353, 15.978]]}, "notes_on_the_results": {"known_limit": "Where our DFT code holds a lanthanide's 4f shell in the core, it uses pslibrary's PAW files with an added f projector. That projector was set by agreement with VASP, so a repeat in VASP isn't wholly independent. "}, "run_times": ["melt and quench of 2 cells with the learned potential PET-MAD, 64 runs (167 atoms): 2,354 to 7,652 s each on 4 vCPUs (AMD EPYC, Intel Xeon).", "r²SCAN relaxation in our DFT code, 128 runs (167 atoms): 115 to 1,089 s each on 16 vCPUs (AMD EPYC, Intel Xeon).", "HSE06 single point in our DFT code, 4 runs (167 atoms): 449 to 905 s each on 16 vCPUs (AMD EPYC, Intel Xeon)."]}